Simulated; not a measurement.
{"formula": "ScHf2Ni4Ge2Si2", "space_group": "Immm", "property": "relaxed structure and formation energy", "method": {"name": "r²SCAN", "program": "dft", "known_error": "On alloys and other crystals with few anions or none in our tests, it missed measured formation enthalpies by 0.05 eV per atom and volumes by 1.5% on average. Its competing phases and elements may have used any of our builds. Put on one zero, their energies agreed within 0.13 meV per atom in nine of ten, but about one magnetic run in fifty ended in another state."}, "notes": ["A learned potential took the relaxation's first steps, and DFT finished it. No distortion of lower symmetry was looked for, except any that an order of spins or orbitals brings, so the crystal may be unstable against one.", "The values with spin–orbit coupling rest on a further run, with no atom moved. All the others leave it out.", "The hull is built from a list of measured and predicted phases of these elements, in the same method. Most of those were relaxed by a learned potential and then loosely by DFT, which in a few left the potential's cell as it was.", "In our tests the cohesive energies of 22 transition metals missed by 0.4 eV per atom on average, and a compound carries its elements' errors in proportion.", "The states at the Fermi level are averaged over about 0.1 eV.", "Our list of phases has no other structure of this formula, so none was compared."], "values": {"formation_energy_eV_per_atom": -0.836, "energy_above_hull_meV_per_atom": 0, "cohesive_energy_eV_per_atom": 5.6, "band_gap_eV": 0.0, "states_at_fermi_level_per_eV_per_atom": 0.57, "unenhanced_sommerfeld_coefficient_mJ_per_K2_per_mol_of_atoms": 1.33, "density_g_per_cm3": 8.83, "volume_Å3_per_atom": 14.33, "magnetic_order": "none", "formation_energy_with_spin_orbit_eV_per_atom": -0.836, "band_gap_with_spin_orbit_eV": 0.0, "states_at_fermi_level_with_spin_orbit_per_eV_per_atom": 0.57, "dimensions_of_bonding": 3, "is_polar": false, "nearest_neighbours_Å": {"Ni–Si": 2.34, "Ni–Ge": 2.41, "Sc–Ge": 2.72, "Hf–Ni": 2.74}, "neighbours": {"Sc": "4 Ge at 2.72 Å, 2 Si at 2.75 Å, 8 Ni at 3.27 Å and 4 Hf at 3.61 Å", "Hf": "6 Ni (2 at 2.74 and 4 at 2.81 Å), 2 Si at 2.78 Å, 4 Ge at 2.84 Å, 1 Hf at 3.29 Å and 2 Sc at 3.61 Å [2 more Si at 3.39 Å]", "Ni": "3 Si (1 at 2.34 and 2 at 2.35 Å), 1 Ge at 2.41 Å, 3 Ni (1 at 2.56 and 2 at 2.68 Å) and 3 Hf (1 at 2.74 and 2 at 2.81 Å)", "Ge": "2 Ni at 2.41 Å, 1 Ge at 2.57 Å, 2 Sc at 2.72 Å and 4 Hf at 2.84 Å", "Si": "6 Ni (2 at 2.34 and 4 at 2.35 Å), 1 Sc at 2.75 Å and 2 Hf at 2.78 Å"}, "shortest_distances_of_other_pairs_Å": {"Sc–Sc": 3.84, "Si–Si": 3.84, "Ge–Si": 3.86}, "lowest_mixture_of_other_formulas": [{"formula": "Hf3Ni4Ge2Si2", "space_group": "Immm", "share_of_atoms": 0.667, "formation_energy_eV_per_atom": -0.807, "structure_is_from": "OQMD"}, {"formula": "Sc3Ni4Ge2Si2", "space_group": "Immm", "share_of_atoms": 0.333, "formation_energy_eV_per_atom": -0.853, "structure_is_from": "OQMD"}], "energy_above_that_mixture_meV_per_atom": -13}, "structure": {"cell": {"a": 3.841, "b": 6.419, "c": 12.785}, "sites": [["Sc", "2a", 0, 0, 0], ["Hf", "4j", 0.5, 0, 0.3714], ["Ni", "8l", 0, 0.3005, 0.3184], ["Ge", "4h", 0, 0.2005, 0.5], ["Si", "4i", 0, 0, 0.2147]], "relaxed_in": "r²SCAN", "before_relaxation": {"source": "a calculated one from the Open Quantum Materials Database", "space_group": "Immm", "cell": {"a": 3.86, "b": 6.458, "c": 12.852}, "sites": [["Sc", "2a", 0, 0, 0], ["Hf", "4j", 0.5, 0, 0.3714], ["Ni", "8l", 0, 0.3005, 0.3188], ["Ge", "4h", 0, 0.2007, 0.5], ["Si", "4i", 0, 0, 0.2147]]}}, "notes_on_the_results": {"notes": ["The formation energy is relative to hcp Sc (ferromagnetic in r²SCAN, unlike the real metal; the moments lower that metal by about 40 meV per Sc atom), hcp Hf, ferromagnetic fcc Ni, diamond Ge and diamond Si.", "No lower state came from starting with parallel or opposed spins."]}, "run_times": {"relaxation_and_ground_state": ["The learned potential PET-OMat, first guess at the structure, which DFT may not use (11 atoms): 10 s on 4 vCPUs (AMD EPYC).", "r²SCAN single point, 7 runs (11 atoms): from 7 s (192 k-points, light settings) to 28 s (192 k-points, spin-polarised, light settings) on 4 vCPUs (AMD EPYC), summing to 2.0 min.", "r²SCAN single point, 4 runs: from 10 s (11 atoms, 192 k-points, spin-polarised, light settings) to 26 s (22 atoms, 96 k-points, spin-polarised, light settings) on 16 vCPUs (AMD EPYC), summing to 72 s.", "r²SCAN relaxation (11 atoms, 240 k-points, 5 steps): 12 s on 16 vCPUs (AMD EPYC).", "r²SCAN single point with band energies (11 atoms, 288 k-points, bands at 233 k-points): 16 s on 16 vCPUs (AMD EPYC).", "r²SCAN single point with density of states (11 atoms, 135 k-points, 1,080-point k-mesh for the density of states): 10 s on 16 vCPUs (AMD EPYC).", "r²SCAN+SOC single point with density of states (11 atoms, 135 k-points, 1,080-point k-mesh for the density of states): 38 s on 16 vCPUs (AMD EPYC).", "Together these used 48 vCPU-minutes."]}}